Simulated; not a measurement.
{"formula": "SbSBr", "space_group": "Pnma", "property": "a U for most anions' p and metals' d shells, and the gap", "method": {"name": "ACBN0, starting from the crystal as relaxed in r²SCAN+rVV10", "program": "Octopus 16.4; Quantum ESPRESSO 7.5", "run_in": "PBEsol+U by ACBN0", "as_run": ["Octopus calculated a U, less its J, for each shell below, from its own orbitals and occupations by ACBN0, self-consistently in PBEsol, without spin or spin–orbit coupling and with no atom moved."], "by_quantity": ["band gap: PBEsol with ACBN0's U's"], "in_general": "ACBN0 gives most anions' p shells and most metals' filled or filling d shells a U, from their Hartree–Fock energy, self-consistently in PBEsol without spin–orbit coupling. Its orbitals aren't orthogonalised, which can change gaps by 1 eV. A magnet starts from its ground state's order, and its orbitals' states aren't searched. On 67 crystals, four magnetic, our tests missed measured gaps by 0.5 eV on average, and by up to 2.4. Octopus calculates the U's and the bands, and Quantum ESPRESSO checks the gap with the same U's. Our own scripts read the gaps from them."}, "notes": ["Octopus calculated a U, less its J, for each shell below, from its own orbitals and occupations by ACBN0, self-consistently in PBEsol, without spin or spin–orbit coupling and with no atom moved.", "The band edges were sought on the k-mesh, and at the ground state's own edges and nearest valleys."], "values": {"band_gap_by_ACBN0_in_eV": 1.77, "mean_U_of_the_most_electronegative_anion's_p_shell_by_ACBN0_in_eV": 1.8}, "structure": {"cell": {"a": 8.332, "b": 3.948, "c": 9.774}, "sites": [["Sb", "4c", 0.1199, 0.25, 0.1331], ["S", "4c", 0.339, 0.25, 0.4531], ["Br", "4c", 0.0129, 0.25, 0.6762]], "relaxed_in": "r²SCAN+rVV10", "starting_structure": "a measured one from the Crystallography Open Database"}, "notes_on_the_results": {"notes": ["Hubbard U: Sb 4d 18.28, Br 4p 1.77 and S 3p 1.29 eV. No other shell gets one. A state counts towards a U by its share on that shell, so the U is smaller, often by half, where the shell's band mixes with another.", "Band gap: those U's give 1.77 eV (Quantum ESPRESSO, which checks it, gives 1.77 eV). It is indirect, and the least direct one is 1.97 eV. In plain PBEsol, on the same structure, the gap is 1.59 eV."]}, "run_times": {"this_calculation": ["Octopus, PBEsol ACBN0 self-consistent DFT+U ground state with a second run without U (12 atoms, 16 k-points, 24×50×58 real-space grid): 19 min on 16 vCPUs (Intel Xeon)."]}}